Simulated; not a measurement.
{"formula": "FeGa3", "space_group": "P4_2/mnm", "property": "cell", "units": {"volume": "Å³ per atom", "a": "Å", "c": "Å"}, "notes": ["The measured volume is a single paper's, mostly at room temperature, and other papers' can differ from it by 1 or 2%.", "A calculated cell leaves out zero-point and thermal expansion, unless its method names them.", "The starting structure is a measured one from the Crystallography Open Database, with 16 atoms in the primitive cell.", "A method without structure_from relaxed the crystal itself. Its time sums all of its runs on this crystal, with any search of magnetic orders. A method with structure_from starts from that ground state, whose runs its time leaves out, and so does one with relaxed_again_from, which then relaxes the crystal by its own method. Runs on elements and free atoms, which many crystals share, are mostly left out too. Machines differ, so like runs' times can differ severalfold. K-points are counted before symmetry."], "calculated": {"learned potentials": [{"method": "MACE-MPA-0 (a learned potential that was trained on PBE), at its own relaxed structure and not DFT's", "program": "UPET 0.3.1; MACE 0.3.16; ASE 3.30", "calculation": "a look by learned potentials", "values": {"volume": 15.84}, "vCPU_hours": 0.59, "longest_run": "The learned potentials MACE-MPA-0, PET-MAD, PET-OMat and PET-OMATPES, relaxation in each (22 atoms): 58 s on 4 vCPUs (AMD EPYC)", "time_is_shared_with": ["PET-OMATPES", "PET-OMat"]}, {"method": "PET-OMat (a learned potential that was trained on PBE), at its own relaxed structure and not DFT's", "program": "UPET 0.3.1; MACE 0.3.16; ASE 3.30", "calculation": "a look by learned potentials", "values": {"volume": 16.07}, "vCPU_hours": 0.59, "longest_run": "The learned potentials MACE-MPA-0, PET-MAD, PET-OMat and PET-OMATPES, relaxation in each (22 atoms): 58 s on 4 vCPUs (AMD EPYC)", "time_is_shared_with": ["PET-OMATPES", "MACE-MPA-0"]}, {"method": "PET-OMATPES (a learned potential that was trained on r²SCAN), at its own relaxed structure and not DFT's", "program": "UPET 0.3.1; MACE 0.3.16; ASE 3.30", "calculation": "a look by learned potentials", "values": {"volume": 15.5}, "vCPU_hours": 0.59, "longest_run": "The learned potentials MACE-MPA-0, PET-MAD, PET-OMat and PET-OMATPES, relaxation in each (22 atoms): 58 s on 4 vCPUs (AMD EPYC)", "time_is_shared_with": ["PET-OMat", "MACE-MPA-0"]}], "the local density approximation": [{"method": "LDA", "program": "our DFT code", "values": {"volume": 14.92, "a": 6.11, "c": 6.395}, "vCPU_hours": 0.64, "longest_run": "Our DFT code, LDA single point (16 atoms, 128 k-points, spin-polarised, light settings): 2.5 min on 4 vCPUs (AMD EPYC)"}], "GGAs": [{"method": "AM05", "program": "VASP 6.6.1", "values": {"volume": 15.36, "a": 6.174, "c": 6.448}}, {"method": "BLYP", "program": "our DFT code", "values": {"volume": 17.15, "a": 6.37, "c": 6.761}, "vCPU_hours": 0.17, "longest_run": "Our DFT code, BLYP relaxation (16 atoms, 5×5×5 k-mesh, 5 steps): 42 s on 4 vCPUs (AMD EPYC)"}, {"method": "PBE", "program": "VASP 6.6.1", "values": {"volume": 16.15, "a": 6.268, "c": 6.577}}, {"method": "PBE", "program": "our DFT code", "values": {"volume": 16.12, "a": 6.265, "c": 6.573}, "vCPU_hours": 1.1, "longest_run": "Our DFT code, PBE single point (16 atoms, 108 k-points, spin-polarised, light settings): 3.7 min on 4 vCPUs (AMD EPYC)"}, {"method": "PBEsol", "program": "our DFT code", "values": {"volume": 15.4, "a": 6.176, "c": 6.459}, "vCPU_hours": 0.75, "longest_run": "Our DFT code, PBEsol single point (16 atoms, 108 k-points, spin-polarised, light settings): 1.8 min on 4 vCPUs (AMD EPYC)"}, {"method": "PBEsol", "program": "VASP 6.6.1", "values": {"volume": 15.43, "a": 6.179, "c": 6.465}}, {"method": "revPBE", "program": "our DFT code", "values": {"volume": 16.45, "a": 6.305, "c": 6.62}, "vCPU_hours": 0.16, "longest_run": "Our DFT code, revPBE relaxation (16 atoms, 5×5×5 k-mesh, 5 steps): 38 s on 4 vCPUs (AMD EPYC)"}, {"method": "RPBE", "program": "our DFT code", "values": {"volume": 16.57, "a": 6.32, "c": 6.638}, "vCPU_hours": 0.16, "longest_run": "Our DFT code, RPBE relaxation (16 atoms, 5×5×5 k-mesh, 5 steps): 39 s on 4 vCPUs (AMD EPYC)"}], "GGAs with dispersion forces": [{"method": "BEEF-vdW", "program": "VASP 6.6.1", "values": {"volume": 16.45, "a": 6.311, "c": 6.608}}, {"method": "optB86b-vdW", "program": "VASP 6.6.1", "values": {"volume": 15.81, "a": 6.226, "c": 6.527}}, {"method": "optB88-vdW", "program": "VASP 6.6.1", "values": {"volume": 16.14, "a": 6.262, "c": 6.587}}, {"method": "PBE+D3", "program": "our DFT code", "values": {"volume": 15.6, "a": 6.208, "c": 6.478}, "vCPU_hours": 1.3, "longest_run": "Our DFT code, PBE+D3 single point (16 atoms, 108 k-points, spin-polarised, light settings): 3.8 min on 4 vCPUs (AMD EPYC)"}, {"method": "rev-vdW-DF2", "program": "VASP 6.6.1", "values": {"volume": 15.9, "a": 6.236, "c": 6.544}}, {"method": "revPBE+D3", "program": "our DFT code", "values": {"volume": 15.45, "a": 6.197, "c": 6.436}, "vCPU_hours": 0.72, "longest_run": "Our DFT code, revPBE+D3 single point (16 atoms, 108 k-points, spin-polarised, light settings): 1.7 min on 4 vCPUs (AMD EPYC)"}, {"method": "rVV10", "program": "VASP 6.6.1", "values": {"volume": 16.52, "a": 6.314, "c": 6.628}}, {"method": "vdW-DF-cx", "program": "VASP 6.6.1", "values": {"volume": 15.57, "a": 6.198, "c": 6.485}}, {"method": "vdW-DF2", "program": "VASP 6.6.1", "values": {"volume": 17.87, "a": 6.458, "c": 6.857}}, {"method": "vdW-DF3-opt2", "program": "VASP 6.6.1", "values": {"volume": 15.84, "a": 6.227, "c": 6.534}}], "meta-GGAs": [{"method": "LAK", "program": "VASP 6.6.1", "values": {"volume": 16.16, "a": 6.267, "c": 6.585}}, {"method": "MS2", "program": "VASP 6.6.1", "values": {"volume": 15.36, "a": 6.177, "c": 6.441}}, {"method": "OFR2", "program": "VASP 6.6.1", "values": {"volume": 15.42, "a": 6.171, "c": 6.479}}, {"method": "revTPSS", "program": "VASP 6.6.1", "values": {"volume": 15.32, "a": 6.178, "c": 6.42}}, {"method": "r²SCAN", "program": "our DFT code", "values": {"volume": 15.53, "a": 6.185, "c": 6.495}, "vCPU_hours": 0.61, "longest_run": "Our DFT code, r²SCAN single point (16 atoms, 36 k-points, spin-polarised): 5.2 min on 4 vCPUs (Intel Xeon)"}, {"method": "r²SCAN", "program": "VASP 6.6.1", "values": {"volume": 15.53, "a": 6.184, "c": 6.498}}, {"method": "r²SCAN", "program": "ABINIT 10.8.3", "values": {"volume": 15.53, "a": 6.185, "c": 6.495}}, {"method": "r²SCAN+D3", "program": "our DFT code", "values": {"volume": 15.31, "a": 6.161, "c": 6.454}, "vCPU_hours": 0.6, "longest_run": "Our DFT code, r²SCAN+D3 single point (16 atoms, 36 k-points, spin-polarised): 5.3 min on 4 vCPUs (AMD EPYC)"}, {"method": "r²SCAN+D4", "program": "our DFT code", "values": {"volume": 15.34, "a": 6.164, "c": 6.46}, "vCPU_hours": 0.59, "longest_run": "Our DFT code, r²SCAN+D4 single point (16 atoms, 36 k-points, spin-polarised): 5.4 min on 4 vCPUs (AMD EPYC)"}, {"method": "r²SCAN+rVV10", "program": "our DFT code", "values": {"volume": 15.37, "a": 6.168, "c": 6.465}, "vCPU_hours": 0.72, "longest_run": "Our DFT code, r²SCAN+rVV10 single point (16 atoms, 36 k-points, spin-polarised): 7.0 min on 4 vCPUs (AMD EPYC)"}, {"method": "r²SCAN-L", "program": "VASP 6.6.1", "values": {"volume": 15.84, "a": 6.223, "c": 6.544}}], "hybrid functionals": [{"method": "B3LYP", "program": "our DFT code", "values": {"volume": 16.24, "a": 6.268, "c": 6.615}, "vCPU_hours": 4.9, "longest_run": "Our DFT code, B3LYP single point (16 atoms, 32 k-points, spin-polarised): 5.6 min on 16 vCPUs (Intel Xeon)"}, {"method": "HSE06", "program": "our DFT code", "values": {"volume": 15.46, "a": 6.188, "c": 6.461}, "vCPU_hours": 4.1, "longest_run": "Our DFT code, r²SCAN single point (16 atoms, 36 k-points, spin-polarised): 5.2 min on 4 vCPUs (Intel Xeon)"}, {"method": "HSE06+D3", "program": "our DFT code", "values": {"volume": 14.86, "a": 6.121, "c": 6.346}, "vCPU_hours": 4.8, "longest_run": "Our DFT code, r²SCAN+rVV10 single point (16 atoms, 36 k-points, spin-polarised): 7.0 min on 4 vCPUs (AMD EPYC)"}, {"method": "HSEsol", "program": "our DFT code", "values": {"volume": 15.02, "a": 6.13, "c": 6.394}, "vCPU_hours": 3.5, "longest_run": "Our DFT code, r²SCAN single point (16 atoms, 36 k-points, spin-polarised): 5.2 min on 4 vCPUs (Intel Xeon)"}, {"method": "PBE0", "program": "our DFT code", "values": {"volume": 15.43, "a": 6.184, "c": 6.455}, "vCPU_hours": 4.0, "longest_run": "Our DFT code, r²SCAN single point (16 atoms, 36 k-points, spin-polarised): 5.2 min on 4 vCPUs (Intel Xeon)"}, {"method": "r²SCAN0", "program": "our DFT code", "values": {"volume": 15.12, "a": 6.142, "c": 6.413}, "vCPU_hours": 7.6, "longest_run": "Our DFT code, r²SCAN0 relaxation (16 atoms, 32 k-points, 5 steps): 9.7 min on 16 vCPUs (Intel Xeon)"}, {"method": "r²SCANh", "program": "our DFT code", "values": {"volume": 15.35, "a": 6.166, "c": 6.461}, "vCPU_hours": 4.0, "longest_run": "Our DFT code, r²SCAN single point (16 atoms, 36 k-points, spin-polarised): 5.2 min on 4 vCPUs (Intel Xeon)"}]}, "without_a_value": [{"methods": ["PBE+U in our DFT code"], "why": "Our set-up doesn't run it: PBE+U's Hubbard U and elements' energies were fitted to oxides, and don't hold in an alloy."}, {"methods": ["SCAN in VASP"], "why": "Our set-up doesn't run it."}]}